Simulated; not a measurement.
{"formula": "MgAl2O4", "space_group": "R3m", "property": "band gap", "method": {"name": "HSE06, without phonons or spin–orbit coupling, but for the values that name the coupling", "program": "dft"}, "structure": {"cell": {"a": 5.71, "c": 70.061}, "sites": [["Mg", "3a", 0, 0, 0], ["Mg", "3a", 0, 0, 0.0481], ["Mg", "3a", 0, 0, 0.1238], ["Mg", "3a", 0, 0, 0.1991], ["Mg", "3a", 0, 0, 0.2494], ["Mg", "3a", 0, 0, 0.4484], ["Mg", "3a", 0, 0, 0.5994], ["Mg", "3a", 0, 0, 0.6489], ["Mg", "3a", 0, 0, 0.7234], ["Mg", "3a", 0, 0, 0.8493], ["Al", "3a", 0, 0, 0.3243], ["Al", "3a", 0, 0, 0.4001], ["Al", "3a", 0, 0, 0.5247], ["Al", "3a", 0, 0, 0.7995], ["Al", "3a", 0, 0, 0.9245], ["Al", "9b", 0.167, 0.833, 0.5577], ["Al", "9b", 0.1667, 0.8333, 0.9577], ["Al", "9b", 0.1691, 0.8309, 0.1577], ["Al", "9b", 0.1694, 0.8306, 0.3573], ["Al", "9b", 0.1712, 0.8288, 0.7575], ["O", "3a", 0, 0, 0.0762], ["O", "3a", 0, 0, 0.1707], ["O", "3a", 0, 0, 0.2769], ["O", "3a", 0, 0, 0.3741], ["O", "3a", 0, 0, 0.4768], ["O", "3a", 0, 0, 0.5715], ["O", "3a", 0, 0, 0.6761], ["O", "3a", 0, 0, 0.7732], ["O", "3a", 0, 0, 0.8769], ["O", "3a", 0, 0, 0.9717], ["O", "9b", 0.1485, 0.8515, 0.3065], ["O", "9b", 0.1477, 0.8523, 0.5069], ["O", "9b", 0.1487, 0.8513, 0.9066], ["O", "9b", 0.1528, 0.8472, 0.1055], ["O", "9b", 0.1539, 0.8461, 0.7049], ["O", "9b", 0.1698, 0.8302, 0.8091], ["O", "9b", 0.1734, 0.8266, 0.4092], ["O", "9b", 0.1844, 0.8156, 0.2085], ["O", "9b", 0.1849, 0.8151, 0.6084], ["O", "9b", 0.1874, 0.8126, 0.0085]], "relaxed_in": "r²SCAN", "starting_structure": "a calculated one from the Materials Project"}, "values": {"band_gap_eV": 6.26, "gap_type": "direct", "valence_top_at": "Γ", "conduction_bottom_at": "Γ", "least_direct_gap_eV": 6.26, "band_gap_with_spin_orbit_eV": 6.25}, "ground_state": {"method": "r²SCAN", "program": "dft", "energy_above_hull_meV_per_atom": 16, "band_gap_eV": 5.27, "magnetic_order": "none"}, "notes_on_the_results": {"notes": ["The gap with spin–orbit coupling is HSE06's, less the 0.01 eV that the coupling takes from the gap in r²SCAN on this structure.", "The remaining notes are on the crystal's structure and ground state.", "The crystal lies 16 meV per atom above another structure of this formula, a measured one (COD 9005807) in space group Fd-3m."], "on_the_method": {"known_error": "In our tests on 19 crystals other than halides to which it gave over 6 eV, HSE06 missed the measured gap, mostly an edge of absorption, by 0.65 eV on average, and was usually too narrow."}}, "run_times": {"this_property": ["HSE06 single point with band energies (70 atoms, 16 k-points, bands at 3 k-points): 57 s on 32 vCPUs (AMD EPYC).", "r²SCAN+SOC single point with band energies (70 atoms, 16 k-points, with a search for the band edges over many further k-points): 4.0 min on 16 vCPUs (Intel Xeon).", "Together these used 94 vCPU-minutes.", "Of these, the runs added for a study of the band edges with spin–orbit coupling (methods run: r²SCAN+SOC) used 63 vCPU-minutes.", "A calculation may also rest on runs that weren't added for it."]}}